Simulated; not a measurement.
{"material": "amorphous Si oxynitride with 75% N", "nominal_atomic_percent": {"N": 44.44, "O": 14.81, "Si": 40.74}, "how_its_cells_were_made": "The learned potential PET-MAD-S 1.6 cooled 6 melts of about 102 atoms (starting temperature 3800 to 4300 K) at 84 to 94 K/ps, with its pressure corrected to DFT's, to 45% of their starting temperature, and then to 300 K in a few ps. VASP, in r²SCAN+rVV10 without spin, then relaxed each glass's atoms and volume at 0 K. Springs kept the hot anions from pairing. So fast a quench leaves more disorder than a real glass has, and the composition may really crystallise or unmix.", "cell": "Number 3 of 6. One cell's values scatter about the glass's.", "atoms_in_the_cell": {"N": 42, "O": 15, "Si": 39}, "structure": {"method": "A learned potential's quench, last relaxed in r²SCAN+rVV10 by our DFT code.", "cubic_cell_side_angstrom": 10.269, "positions_angstrom": {"N": [[3.42, 9.54, 5.2], [9.1, 10.14, 6.08], [9.44, 8.05, 8.01], [2.57, 1.09, 3.33], [7.74, 9.73, 4.03], [3.8, 7.96, 1.5], [7.49, 6.04, 7.94], [9.13, 9.59, 0.74], [9.6, 2.17, 0.45], [8.96, 7.15, 2.52], [2.54, 1.51, 8.77], [3.97, 0.55, 0.76], [9.35, 7.5, 5.13], [5.4, 1.57, 8.87], [7.68, 7.57, 10.24], [4.69, 5.39, 1.05], [2.31, 6.03, 10.26], [6.23, 9.96, 0.6], [4.52, 5.86, 3.7], [9.32, 4.68, 4.73], [5.74, 2.76, 1.13], [3.99, 2.81, 6.75], [2.76, 3.53, 1.71], [2.79, 8.82, 9.47], [7.69, 10.05, 8.61], [7.95, 3.79, 9.75], [5.16, 9.31, 7.71], [6.3, 3.78, 5.09], [1.3, 0.34, 0.91], [0.12, 4.43, 1.24], [0.17, 9.49, 3.28], [0.51, 2.22, 3.01], [8.59, 3.66, 6.91], [3.51, 7.71, 6.84], [2.54, 3.94, 4.44], [0.02, 0.63, 8.58], [5.07, 9.86, 3.09], [6.25, 7.65, 2.37], [3.88, 3.84, 9.53], [4.72, 6.63, 8.81], [1.06, 2.94, 6.58], [6.46, 1.14, 6.36]], "O": [[7.2, 6.07, 4.25], [5.32, 5.99, 6.2], [5.97, 4.18, 7.91], [0.94, 7.89, 1.16], [9.62, 5.68, 9.39], [8.29, 2.07, 4.67], [0.38, 5.78, 6.82], [7.2, 5.3, 1.5], [8.16, 3.2, 2.29], [1.97, 5.83, 2.62], [4.67, 1.75, 4.49], [5.86, 8.34, 5.15], [2.2, 6.84, 4.79], [1.03, 8.52, 6.35], [0.5, 3.49, 8.84]], "Si": [[10.17, 7.35, 6.63], [1.08, 0.58, 2.64], [7.78, 0.68, 5.31], [3.98, 2.49, 8.49], [5.42, 2.43, 5.74], [7.59, 4.29, 8.18], [2.44, 8.19, 5.68], [2.16, 2.76, 3.12], [7.56, 6.86, 1.54], [10.06, 0.64, 0.09], [4.79, 6.67, 2.16], [5.81, 5.42, 4.77], [9.92, 8.5, 1.9], [4.68, 8.78, 6.15], [7.64, 9.3, 10.2], [9.3, 9.16, 4.61], [3.92, 0.39, 4.01], [3.89, 5.53, 9.79], [8.03, 3.57, 5.22], [2.57, 3.18, 5.93], [8.82, 6.27, 4.1], [2.83, 5.62, 3.96], [6.32, 8.86, 3.65], [2.38, 7.69, 0.49], [3.98, 8.18, 8.38], [9.7, 4.04, 9.95], [0.97, 2.05, 8.2], [2.61, 0.27, 10.05], [9.73, 2.95, 1.92], [8.59, 6.85, 8.95], [4.31, 3.71, 0.98], [5.48, 1.23, 0.29], [4.78, 9.43, 1.47], [5.82, 5.85, 7.72], [9.21, 9.8, 7.77], [1.72, 4.96, 1.27], [10.09, 4.32, 6.33], [7.22, 3.73, 1.04], [6.21, 0.37, 7.93]]}}, "density": {"method": "The volume that VASP's r²SCAN+rVV10 gave after the learned potential's quench.", "known_error": "It was 4% from the measured density (root mean square) in 45 oxide glasses and dense films.", "g_per_cm3": 2.95}, "thermal_conductivity": {"method": "Calculated by the harmonic theory of Allen and Feldman, in r²SCAN+rVV10 without spin, by our plane-wave PAW DFT code. That relaxed the cell's atoms again at its volume, to 0.003 eV/Å, and found its force constants by perturbation theory, at 500 eV and Γ. They were interpolated to 4×4×4 wavevectors, with the long-ranged forces of the Born charges. A mode's diffusivity sums its couplings to the others by the heat flux, and we gave that sum's delta function a Gaussian's standard deviation of 1.9 meV, which is four spacings of the lower half of the modes. The modes have Bose–Einstein statistics, and the structure is frozen at every temperature. Anharmonicity, the long free paths of sound waves, any electrons' heat and a film's interfaces are left out.", "known_error": "It usually reads low, and it failed its check on films. For about 55 bulk oxide glasses at room temperature, it gave a median 0.8 of the measured value, and 0.65 to 1.1 for eight in ten. About a quarter of those were measured as diffusivities, which we multiplied by our own heat capacities. For 19 oxide and nitride films the median was 0.8 too, but that range was 0.5 to 1.6, and it predicted the changes between one laboratory's films no better than assuming none. In–Zn and In–Ga–Zn oxides read 0.45 to 0.75, and no oxide of Hf or Zr could be checked. Other temperatures are nearly unchecked, and the cold values can be much lower still, as Si₃N₄'s was at 100 K.", "cautions": ["Some of these results are doubtful; see the notes after them."], "at_300_k_w_per_m_k": 1.33, "along_x_y_and_z_at_300_k_w_per_m_k": [1.29, 1.39, 1.32], "by_temperature_w_per_m_k": {"100 K": 0.477, "150 K": 0.779, "200 K": 1.02, "250 K": 1.19, "300 K": 1.33, "400 K": 1.52, "500 K": 1.63, "600 K": 1.71}, "notes_on_the_results": {"cautions": ["In this cell, halving or doubling the Gaussian changes the value at 100 K by 15%."]}}, "dielectric_response": {"method": "Perturbation theory in r²SCAN+rVV10 by our DFT code, on a shifted 2×2×2 mesh, with the ions' part from the harmonic modes at Γ. One soft mode can dominate that part in a cell.", "known_error": "These weren't themselves checked against measurements. In 356 oxide cells both constants were a median 2% above those of a method in VASP, whose static constant erred by about 25% against measured oxides. That one was 1.6 to 1.8 times too high for five of nine films with much La or Zr, and only 0.4 to 0.6 of the four highest measured constants, those of Nb₂O₅, SrTa₂O₆, LaLuO₃ and a bismuth borate.", "electronic_dielectric_constant": 3.61, "static_dielectric_constant": 7.25, "mean_born_charges_e": {"N": -2.33, "O": -1.97, "Si": 3.27}}, "run_times": ["r²SCAN+rVV10 relaxation, perturbation theory with a field and Allen–Feldman sums in our DFT code (96 atoms): 322 s on 16 vCPUs (AMD EPYC)."]}